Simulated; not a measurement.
{"formula": "EuYAgTe3", "space_group": "Cmcm", "property": "effective masses", "method": {"name": "r²SCAN+rVV10 without spin–orbit coupling or phonons, as the bare bands' conductivity masses, averaged over each edge's carriers at 300 K", "program": "The DFT code and BoltzTraP2 26.3.1", "known_error": "We have no test on magnets or on bands as narrow as its holes', whose masses depend strongly on the functional, and whose real carriers often hop as small polarons."}, "notes": ["A carrier's mass is the harmonic mean over directions.", "The distance to the next band is the least at one k-point, among the states within 0.1 eV of the edge.", "A density-of-states mass is that of one band with both spins which would hold as many carriers.", "The moments are held in their order, which a real crystal may have lost at 300 K. Another order, even of nearly the same energy, can halve or double a heavy mass.", "Values are capped at 50 mₑ. A heavier mass is only rough, and the interpolation's noise can make it far too light.", "r²SCAN+rVV10 puts europium's filled 4f states too high, so the holes here may be theirs where a real crystal's aren't.", "Coordinates of k are in the reciprocal axes of the conventional cell.", "The remaining notes are on the crystal's structure and ground state.", "r²SCAN can make the volume of a compound of divalent Eu 5% too small.", "r²SCAN puts europium's filled 4f states too high, so the real gap may be much wider than r²SCAN's.", "The ground state's two gaps alone don't show whether spin–orbit coupling has inverted the bands.", "With spin–orbit coupling a gap in r²SCAN+rVV10 is usually too narrow, unless the bands are inverted, so it needn't be nearer the real one than the gap without.", "r²SCAN+rVV10 can choose the wrong magnetic order, or give one to a crystal that really has none."], "caution": "Some of these results are doubtful; see the notes after them.", "structure": {"cell": {"a": 4.372, "b": 14.506, "c": 11.293}, "sites": [["Ag", "4c", 0, 0.4728, 0.25], ["Eu", "4c", 0, 0.7616, 0.25], ["Y", "4a", 0, 0, 0], ["Te", "4c", 0, 0.0927, 0.25], ["Te", "8f", 0, 0.355, 0.057]], "relaxed_in": "r²SCAN+rVV10", "starting_structure": "a calculated one from the Alexandria database"}, "values": {"electron_mass_mₑ": 0.74, "electron_masses_by_direction_mₑ": {"along a": 0.39, "along c": 1.1, "along b": 1.7}, "electron_density_of_states_mass_mₑ": 0.77, "effective_density_of_conduction_states_at_300_K_per_cm3": 1.7e+19, "conduction_bottom_at": "near k = (0, 0.81, 0)", "distance_to_the_next_conduction_band_of_its_spin_eV": 0.11, "distance_to_the_conduction_bottom_of_the_other_spin_eV": 0.06, "hole_mass_mₑ": 34, "hole_masses_by_direction_mₑ": {"along a": 17, "along b": "over 50", "along c": "over 50"}, "hole_density_of_states_mass_mₑ": 14, "effective_density_of_valence_states_at_300_K_per_cm3": 1.3e+21, "valence_top_at": "Γ", "distance_to_the_next_valence_band_of_its_spin_eV": 0.0, "distance_to_the_valence_top_of_the_other_spin_eV": 0.7}, "ground_state": {"method": "r²SCAN+rVV10", "program": "dft", "energy_above_hull_meV_per_atom": 12, "magnetic_order": "ferromagnetic", "kind_of_order_is_decided_in_this_method": false}, "notes_on_the_results": {"notes": ["Spin–orbit coupling, which is left out, takes much of r²SCAN+rVV10's gap, so the real masses may be far from these, and even several times lighter.", "Holes, whose edge lies at Γ: 17.3 mₑ along a, 67 along b and 69 along c, with a harmonic mean of 34.4. Their density-of-states mass, that of one band with both spins which would hold as many carriers as all their valleys do, is 14.0 mₑ. At the edge's own wavevector, the next band of its spin lies 0.06 eV lower. Among the states within 0.1 eV of the edge, that vertical distance falls to zero. The other spin's edge lies about 0.70 eV lower.", "The gap of these bands, 0.28 eV, is well under HSE06's, 1.19, so their edges may be other states than the real ones, or have other shapes.", "The remaining notes are on the crystal's structure and ground state.", "The crystal lies 12 meV per atom above another structure of this formula, one from OQMD in space group P2_1/m.", "The magnetic order is undecided, since the lowest states are too close to rank with confidence.", "The gap depends on the order: in r²SCAN+rVV10 and on the same k-points, another state, with opposed spins and no net moment, has a gap that is 0.06 eV wider."]}, "run_times": {"this_property": ["r²SCAN+rVV10 single point with band energies, 6 runs (12 atoms, 108 k-points, spin-polarised): from 18 s (bands at 1 k-point) to 2.5 min (bands at 320 k-points) on 16 vCPUs (Intel Xeon), summing to 6.6 min.", "BoltzTraP2, band interpolation and Boltzmann transport (12 atoms, 18 bands, 260 irreducible k-points): 8 s on 4 vCPUs (AMD EPYC).", "Together these used 1.8 vCPU-hours."]}}